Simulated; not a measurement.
{"fragment": "H", "formula": "H", "covered_by": "F*, 12 in the cell, or 7.8 a nm²", "face": "NbSi₂(10-12)", "about": "Part of a network of reactions for the thermal atomic layer deposition of NbSi2 on itself. The slab was cut from the crystal at rev-vdW-DF2's lattice (a = 4.810, c = 6.607 Å), and is 7.6 Å thick, with its lowest 52% of atoms held and Si outermost. In rev-vdW-DF2 it had the lowest surface energy, by only 1 to 3%, of 24 endings of 6 low-index faces that aren't polar, each in its smallest cell, at chemical potentials midway between those of the film's equilibria with its two neighbouring solids. In rev-vdW-DF2's tests of this slab with Cl, CO and an adatom, a finer k-mesh than the energies' moved an energy of adsorption by up to 0.006 eV (0.5%), a wider cell (where the site was the same) by 0.01 eV (1.0%), and more held layers by 0.03 eV (2.5%), where the percentages are of those energies' mean size.", "method": "Plane-wave PAW DFT in our DFT code. rev-vdW-DF2 made the structures and vibrations, from starts that learned potentials proposed, and r²SCAN+rVV10, optB88-vdW and RPBE are single points on those structures. optB88-vdW is close kin to rev-vdW-DF2, so their agreement shows little. RPBE has no dispersion, so it binds large fragments too weakly, to the slab and to each other. A star marks what is adsorbed. Energies are electronic, with no zero-point energy unless they say so. PET-MAD ran with D3 dispersion. The slab is Nb27Si60, with its lowest 45 atoms held, in a cell of 1.53 nm² by 22.5 Å, with a dipole correction. Its k-mesh is 2×2 shifted for structures and 3×3 shifted for energies, which are extrapolated from a Gaussian smearing of 0.2 eV. Each energy had a search for lower electronic states. rev-vdW-DF2's also tested for a magnet, and the other methods have spin only where it found one. In a bond or a structure the slab's atoms are marked (s) and the layer's (l), and z is from the slab's highest atom under the layer alone. Atoms count as bonded within 1.22 times the sum of their covalent radii plus 0.1 Å, and hollows of different stacking aren't told apart. Wavenumbers are with the slab held still, so by the reduced mass the stretch of a bond to one of its atoms is too low, by up to about half where that atom is much the lighter. The layer is held still too, so the stretch of a heavy atom's bond to one of its light atoms can be several times too low. The layer's copies are spectators, and whatever the equation names is added to them. Every structure has that same count, which stay whole on the slab but are arranged anew, and its energy is taken against the layer alone, as its own search arranged it, which needn't be the lowest way. What is added can squeeze the spectators into the rest of a small cell, which can cost more than on a wide face at this coverage. Only a metal atom that is added, bare or in a complex, may bond to spectators, and not if one of its ligands is their like. Any other bond to one counts as another species, and so as another step. Whether such a layer would form, or last at a process's temperature, isn't tested here.", "the_layer_alone_in_rev-vdW-DF2": {"copies_by_their_bonds": {"F to 1 Nb and 1 Si": 6, "F to 1 Si": 6}, "it_rebuilds_the_face": "It moves atoms of the slab by up to about 1.1 Å."}, "known_errors": ["Against 9 binding energies of H, O and small molecules on Ru, Rh and Ir, derived from measurements, the mean absolute error was 0.33 eV (29% of the mean size) in rev-vdW-DF2, 0.49 (43%) in r²SCAN+rVV10, 0.33 (29%) in optB88-vdW and 0.29 (25%) in RPBE. In rev-vdW-DF2, all of them were too strong. RPBE's error is mostly that of NH₃ and two alkanes, which it binds too weakly or not at all. In rev-vdW-DF2, 7 differences between them of over 0.2 eV (0.61 on average) were 25% off, and 100% had the right sign. So rev-vdW-DF2 missed our pass mark (0.2 eV and 25%, with differences under 50% off and 85% right in sign). Trends between faces are barely tested. No measured case had a halogen, a precursor or a large ligand, or was on Mo or a compound.", "That check is of clean faces. Among spectators only two values were checked, water's binding among O on Ru and CO's barrier to burning among O on Rh (with 0.44 of a layer, against the measured 0.5), and the mean absolute error was 0.18 eV (20% of the mean size) in rev-vdW-DF2, 0.33 (37%) in r²SCAN+rVV10, 0.18 (21%) in optB88-vdW and 0.27 (30%) in RPBE. These are too few for a pass.", "A lower arrangement may exist. A fragment that is no step's reactant has seldom had such a start.", "Of 161 random states and tops on covered faces, a search twice as long from another seed found one lower by over 0.1 eV for 29 (18%), by 1.12 eV at most, and only a higher one for 25. It found one for 1 of the 2 that had none.", "In 14 random cases with no spin in the narrower cells, VASP's r²SCAN+rVV10 gave the saddles' heights over their two ends within 0.008 eV of this program's on average (1.0% of their mean size), and 0.04 eV at worst."], "search": "The learned potential PET-MAD relaxed 118 starts, and then 64 changes to the lowest. Some were set aside, as a spectator rose out of contact with the slab (3 starts). Another learned potential relaxed the lowest again. DFT relaxed 5 of the proposed structures.", "reaction": "0.5 H2(g) → H*", "its_energy_eV": {"covered": {"rev-vdW-DF2": -0.24, "r²SCAN+rVV10": -0.22, "optB88-vdW": -0.27, "RPBE": -0.1, "range": "0.17 eV, 82% of their mean size (0.05 eV without RPBE)", "signs": "agree"}, "clean": {"rev-vdW-DF2": -0.45, "r²SCAN+rVV10": -0.54, "optB88-vdW": -0.42, "RPBE": -0.32}}, "rise_from_the_clean_face_eV": {"rev-vdW-DF2": 0.21, "r²SCAN+rVV10": 0.33, "optB88-vdW": 0.15, "RPBE": 0.21, "range": "0.18 eV, 80% of their mean size (0.18 eV without RPBE)", "signs": "agree"}, "in_rev-vdW-DF2": {"bonded": "H to 1 Nb and 1 Si", "bonded_on_the_clean_face": "H to 1 Nb and 1 Si", "bonds_to_the_slab_Å": {"H1–Si(s)": [1.61], "H1–Nb(s)": [2.08]}, "bader_charge_e": -0.58, "work_function_eV": {"the_layer_alone": 5.63, "with_it": 5.64}, "wavenumbers_cm-1": "582 884 1513", "to_the_nearest_spectators_Å": ["H1–F(l) 2.82", "H1–F(l) 3.38", "H1–F(l) 4.21"], "structure_Å": "H1 0.00 0.00 0.32; Nb(s) 1.30 0.35 -1.26; Si(s) -0.99 -0.85 -0.63; F(l) 2.74 -0.65 0.35; F(l) -2.87 1.77 0.58; F(l) -0.50 -4.18 0.37"}, "notes_on_the_results": {"doubts": ["H*, with the layer, moves an atom of the slab by about 1.5 Å, so it doesn't simply lie on the face as that was cut."]}, "run_times": ["a search for a fragment's layers with the learned potential PET-MAD (123 atoms): 4,929 s on 16 vCPUs (AMD EPYC).", "anneals by molecular dynamics, and relaxations with a learned potential, and not DFT (99 atoms): 135 s on one shared H100.", "relaxations with a learned potential, and not DFT, 2 runs (99 to 100 atoms): 1 to 2 s each on one shared H100.", "rev-vdW-DF2 relaxation of a slab in our DFT code, 10 runs (99 to 100 atoms): 78 to 229 s each on 16 vCPUs (AMD EPYC, Intel Xeon).", "rev-vdW-DF2 single point on a slab in our DFT code, with a search for lower electronic states, 3 runs (99 to 100 atoms): 23 to 258 s each on 16 vCPUs (AMD EPYC).", "a search for a fragment's poses with the learned potential PET-MAD (88 atoms): 64 s on 16 vCPUs (AMD EPYC).", "a search for a fragment's poses among spectators with the learned potential PET-MAD (100 atoms): 834 s on 16 vCPUs (Intel Xeon).", "r²SCAN+rVV10 single point on a slab in our DFT code, with a search for lower electronic states, 2 runs (99 to 100 atoms): 154 to 166 s each on 16 vCPUs (AMD EPYC).", "optB88-vdW single point on a slab in our DFT code, with a search for lower electronic states, 2 runs (99 to 100 atoms): 36 to 38 s each on 16 vCPUs (AMD EPYC).", "RPBE single point on a slab in our DFT code, with a search for lower electronic states, 2 runs (99 to 100 atoms): 27 to 114 s each on 16 vCPUs (AMD EPYC, Intel Xeon).", "rev-vdW-DF2 force constants of an adsorbate by finite differences in our DFT code (100 atoms): 128 s on 16 vCPUs (AMD EPYC)."]}